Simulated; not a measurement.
{"formula": "Sr(NO3)2", "space_group": "Pa-3", "property": "relaxed structure and ground state", "method": {"name": "r²SCAN+rVV10", "program": "dft", "in_general": "The crystal is relaxed with density functional theory in a plane-wave PAW code, using r²SCAN+rVV10, with spin. That is r²SCAN, a meta-GGA functional, with the nonlocal rVV10 term for dispersion forces. DFT starts from a learned potential's guess (PET-MAD or PET-OMat) where that lies near the starting structure, and from the starting structure too where the guess goes far. A few collinear magnetic orders are tried wherever a moment survives, and the relaxation keeps the starting symmetry unless such an order lowers it. All this is at 0 K, for perfectly ordered crystals, without zero-point energy, spin–orbit coupling or a Hubbard U."}, "values": {"volume_Å3_per_atom": 12.67, "density_g_per_cm3": 3.08, "formation_energy_eV_per_atom": -1.231, "cohesive_energy_eV_per_atom": 4.41, "band_gap_eV": 4.39, "least_direct_gap_eV": 4.39, "magnetic_order": "none"}, "structure": {"cell": {"a": 7.698}, "sites": [["Sr", "4a", 0, 0, 0], ["N", "8c", 0.3421, 0.3421, 0.3421], ["O", "24d", 0.0252, 0.7289, 0.7804]], "relaxed_in": "r²SCAN+rVV10", "starting_structure": "a measured one from the Crystallography Open Database", "before_relaxation": {"space_group": "Pa-3", "cell": {"a": 7.781}, "sites": [["Sr", "4a", 0, 0, 0], ["N", "8c", 0.3451, 0.3451, 0.3451], ["O", "24d", 0.0246, 0.7262, 0.785]]}}, "measured": ["Measured at an unlisted temperature: a = 7.781 Å (Nowotny and Heger, Acta Crystallographica C, 1983; COD 9011344). The relaxed volume is 3.2% smaller. In the measured cell, the relaxed fractional coordinates put every atom within 0.05 Å of its measured place."], "notes_on_the_results": {"notes": ["Relaxed Sr(NO₃)₂: space group Pa-3, 36 atoms in the primitive cell, 12.67 Å³ per atom, 3.08 g/cm³", "Neighbours: Sr has 12 O (6 at 2.69 and 6 at 2.79 Å) [distorted SrO₁₂ cuboctahedron]. N has 3 O at 1.25 Å. O has 1 N at 1.25 Å and 2 Sr at 2.69 and 2.79 Å.", "Formation energy: −1.231 eV per atom, from fcc Sr (space group Fm-3m, ferromagnetic in r²SCAN+rVV10, unlike the real metal; the moments lower it by about 8 meV per atom), N₂ molecules and O₂ molecules.", "Magnetism: no moments survive from a start with parallel spins.", "Band gap (r²SCAN+rVV10): 4.39 eV, direct, at Γ."]}, "run_times": {"this_calculation": ["The learned potential PET-MAD, first guess at the structure, which DFT may not use (36 atoms): 12 s on 4 vCPUs (Intel Xeon).", "r²SCAN+rVV10 single point (36 atoms, 3×3×3 k-mesh, spin-polarised): 11 s on 16 vCPUs (AMD EPYC).", "r²SCAN+rVV10 single point (36 atoms, 5×5×5 k-mesh): 11 s on 4 vCPUs (AMD EPYC 9R45).", "r²SCAN+rVV10 relaxation (36 atoms, 3×3×3 k-mesh, 9 steps): 9 s on one H100 GPU.", "r²SCAN+rVV10 single point with band energies, 2 runs (36 atoms, 3×3×3 k-mesh): 14 s (bands at 22 k-points) and 20 s (bands at 2 k-points) on 4 vCPUs.", "Together these used 6.7 vCPU-minutes and 9 s of an H100."]}}